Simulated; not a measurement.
{"formula": "La4Ni3Sn", "space_group": "Pmm2", "property": "relaxed structure and formation energy", "method": {"name": "r²SCAN", "program": "dft", "known_error": "On alloys and other crystals with few anions or none in our tests, it missed measured formation enthalpies by 0.05 eV per atom and volumes by 1.5% on average. Its competing phases and elements may have used any of our builds. Put on one zero, their energies agreed within 0.13 meV per atom in nine of ten, but about one magnetic run in fifty ended in another state."}, "notes": ["The values with spin–orbit coupling rest on a further run, with no atom moved. All the others leave it out.", "The hull is built from a list of measured and predicted phases of these elements, in the same method. Most of those were relaxed by a learned potential and then loosely by DFT, which in a few left the potential's cell as it was.", "In our tests the cohesive energies of 22 transition metals missed by 0.4 eV per atom on average, and a compound carries its elements' errors in proportion.", "The states at the Fermi level are averaged over about 0.1 eV.", "A label such as La1 counts that element's sites, in the structure's order.", "The formation energy is relative to double hcp La, ferromagnetic fcc Ni and grey Sn.", "Our list of phases has no other structure of this formula, so none was compared.", "r²SCAN puts grey tin, the reference for Sn, about 0.1 eV per atom too far below white tin, the metal (against the real difference in Mehl et al., arXiv:2010.07168). So a metal's formation energy can be about 0.1 eV too high for each Sn atom, as our fit to measured intermetallics also finds, with a wide scatter. That changes its energy above the hull only where elemental Sn is a competing phase."], "caution": "Some of these results are doubtful; see the notes after them.", "structure": {"cell": {"a": 4.473, "b": 4.549, "c": 9.871}, "sites": [["La", "1a", 0, 0, 0], ["La", "1b", 0, 0.5, 0.3298], ["La", "1c", 0.5, 0, 0.4973], ["La", "1d", 0.5, 0.5, 0.7672], ["Ni", "1a", 0, 0, 0.6855], ["Ni", "1b", 0, 0.5, 0.5989], ["Ni", "1c", 0.5, 0, 0.2298], ["Sn", "1d", 0.5, 0.5, 0.0958]], "relaxed_in": "r²SCAN", "before_relaxation": {"source": "a guess, made by putting other elements into a known structure and scaling its cell", "space_group": "Pmm2", "cell": {"a": 4.164, "b": 4.408, "c": 10.881}, "sites": [["La", "1a", 0, 0, 0], ["La", "1b", 0, 0.5, 0.289], ["La", "1c", 0.5, 0, 0.505], ["La", "1d", 0.5, 0.5, 0.7704], ["Ni", "1a", 0, 0, 0.703], ["Ni", "1b", 0, 0.5, 0.5707], ["Ni", "1c", 0.5, 0, 0.2118], ["Sn", "1d", 0.5, 0.5, 0.0753]]}}, "values": {"formation_energy_eV_per_atom": -0.386, "energy_above_hull_meV_per_atom": 80, "cohesive_energy_eV_per_atom": 4.5, "band_gap_eV": 0.0, "states_at_fermi_level_per_eV_per_atom": 0.81, "unenhanced_sommerfeld_coefficient_mJ_per_K2_per_mol_of_atoms": 1.91, "density_g_per_cm3": 7.03, "volume_Å3_per_atom": 25.11, "magnetic_order": "none", "formation_energy_with_spin_orbit_eV_per_atom": -0.389, "band_gap_with_spin_orbit_eV": 0.0, "states_at_fermi_level_with_spin_orbit_per_eV_per_atom": 0.82, "dimensions_of_bonding": 3, "is_polar": true, "nearest_neighbours_Å": {"Ni–Ni": 2.43, "Ni–Sn": 2.63, "La–Ni": 2.64}, "neighbours": {"La1": "3 Ni (1 at 3.10 and 2 at 3.19 Å), 4 Sn at 3.33 Å and 6 La (4 at 3.93 and 2 at 3.97 Å)", "La2": "5 Ni (1 at 2.66 and 4 at 3.34 Å), 2 Sn at 3.22 Å and 6 La (4 at 3.59 and 2 at 3.97 Å)", "La3": "7 Ni (1 at 2.64, 2 at 2.91 and 4 at 3.34 Å) and 6 La (2 at 3.50 and 4 at 3.59 Å)", "La4": "6 Ni (2 at 2.79 and 4 at 3.29 Å, the nearest two 107° apart), 1 Sn at 3.24 Å and 6 La (2 at 3.50 and 4 at 3.93 Å)", "Ni1": "2 Ni at 2.43 Å (139° apart) and 7 La (2 at 2.91, 1 at 3.10 and 4 at 3.29 Å)", "Ni2": "2 Ni at 2.43 Å and 7 La (1 at 2.66, 2 at 2.79 and 4 at 3.34 Å)", "Ni3": "2 Sn at 2.63 Å and 7 La (1 at 2.64, 2 at 3.19 and 4 at 3.34 Å)", "Sn": "2 Ni at 2.63 Å (120° apart) and 7 La (2 at 3.22, 1 at 3.24 and 4 at 3.33 Å)"}, "lowest_mixture_of_other_formulas": [{"formula": "LaNi", "space_group": "Cmcm", "share_of_atoms": 0.5, "formation_energy_eV_per_atom": -0.264, "structure_is_from": "the Materials Project"}, {"formula": "La2NiSn", "space_group": "Pnma", "share_of_atoms": 0.5, "formation_energy_eV_per_atom": -0.668, "structure_is_by_analogy": true}], "energy_above_that_mixture_meV_per_atom": 80}, "notes_on_the_results": {"notes": ["DFT reaches this structure both by itself and after a learned potential has taken the relaxation's first steps. No distortion of lower symmetry was looked for, except any that an order of spins or orbitals brings, so the crystal may be unstable against one.", "The crystal's relaxation moved far from the starting structure.", "No lower state came from starting with parallel or opposed spins. The first, coarse run had moments, which died in the relaxation."]}, "run_times": {"relaxation_and_ground_state": ["The learned potential PET-OMat, first guess at the structure, which DFT may not use (8 atoms): 10 s on 4 vCPUs (AMD EPYC).", "r²SCAN single point, 20 runs (8 atoms): from 19 s (168 k-points, light settings) to 69 s (168 k-points, spin-polarised, light settings) on 4 vCPUs (AMD EPYC), summing to 15 min.", "r²SCAN single point, 2 runs (16 atoms, spin-polarised, light settings): 23 s (80 k-points) and 30 s (84 k-points) on 16 vCPUs (AMD EPYC).", "r²SCAN relaxation, 2 runs (8 atoms, 196 k-points, spin-polarised, 7 steps): 46 to 64 s each on 16 vCPUs (AMD EPYC).", "r²SCAN relaxation, 2 runs (8 atoms): 21 s (72 k-points, 3 steps) and 49 s (80 k-points, 10 steps) on 4 vCPUs (AMD EPYC).", "r²SCAN single point with band energies (8 atoms, 216 k-points, bands at 210 k-points): 21 s on 16 vCPUs (AMD EPYC).", "r²SCAN single point with density of states (8 atoms, 147 k-points, 1,176-point k-mesh for the density of states): 11 s on 16 vCPUs (AMD EPYC).", "r²SCAN+SOC single point with density of states (8 atoms, 147 k-points, 1,176-point k-mesh for the density of states): 71 s on 16 vCPUs (AMD EPYC).", "Together these used 2.3 vCPU-hours."]}}